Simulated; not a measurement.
{"formula": "Y2MgP", "space_group": "R-3m", "property": "optical response and colour of a metal", "method": {"name": "r²SCAN+rVV10", "program": "dft", "known_error": "In our tests on 21 metals, its reflectance near 633 nm missed the measured one by 4 percentage points in the median, but by 19 to 28 in copper, TiN and AuAl₂, and in an earlier test by 38 in VN."}, "notes": ["The spectrum is that of independent particles, without local fields or spin–orbit coupling. The free electrons' damping isn't calculated, but taken as 0.1 eV. The transitions between bands are smeared by 0.1 eV, and their lifetimes, which would smooth peaks and dips, are left out.", "A reflectance is a flat surface's at normal incidence, and the colour is that of its mirror reflection in daylight. They and ε are means over polarisations. The film is free-standing and has that mean ε, and the sunlight is AM1.5G. The sphere is far smaller than the wavelength, and a value for a range is a mean over photon energy. The dip is the lowest clear local minimum from 390 to 750 nm, and its place is only rough.", "The lowest plasmon is taken as the first energy at which ε₁ rises through zero with an ε₂ under 2, or under 5 if that zero is sharp. The strongest peak of energy loss can lie far higher."], "structure": {"cell": {"a": 3.857, "c": 25.298}, "sites": [["Y", "6c", 0, 0, 0.2301], ["Mg", "3a", 0, 0, 0], ["P", "3b", 0, 0, 0.5]], "relaxed_in": "r²SCAN+rVV10", "starting_structure": "a calculated one from the Alexandria database"}, "values": {"unscreened_plasma_energy_of_free_electrons_eV": 2.79, "least_unscreened_plasma_energy_over_polarisations_eV": 1.92, "polarisation_of_plasmon_and_onset": "across c", "lowest_plasmon_eV": 1.65, "interband_onset_eV": null, "width_of_clear_window_above_plasmon_eV": 0.0, "reflectance_percent": {"450 nm": 47, "550 nm": 42, "633 nm": 32, "650 nm": 31}, "permittivity_at_633_nm": {"ε1": 5.9, "ε2": 8.0}, "dip_in_reflectance": {"wavelength_nm": 710, "reflectance_percent": 25}, "interband_ε2": {"0.5 eV": 41, "0.75 eV": 38, "1 eV": 36, "1.25 eV": 13, "1.5 eV": 6.2, "2 eV": 8.4, "3 eV": 10, "5 eV": 5.6}, "colour_CIELAB": {"L*": 70, "a*": -5, "b*": -7, "C*": 9}, "sunlight_absorbed_by_an_opaque_piece_percent": 50, "daylight_through_a_10_nm_film_percent": 36, "width_of_hyperbolic_range_eV": 0.0, "absorption_of_a_small_sphere_in_water_um2_per_um3": {"400 to 700 nm": 18, "700 to 1350 nm": 13}, "mean_interband_ε2_from_800_to_2500_nm": 27}, "ground_state": {"method": "r²SCAN+rVV10", "program": "dft", "energy_above_hull_meV_per_atom": 126, "magnetic_order": "none"}, "notes_on_the_results": {"notes": ["The free electrons' plasma energy is 2.79 eV (3.1 across c and 1.9 along c). The plasmon is given for light polarised across c, where the crystal conducts best. That polarisation's ε₁ first rises through zero at 0.83 eV, but with an ε₂ of 37 that is too damped to count as a plasmon. The lowest zero that is sharp, or has little loss, is the plasmon at 1.65 eV. By axis, the lowest plasmons are: 1.65 eV (a zero at 0.83 eV is too damped) across c and none under 8 eV (a zero at 0.19 eV is too damped) along c.", "Up to 8 eV, the mean ε₂ of the transitions between bands has local peaks of 13 at 2.4 eV and 7.4 at 4.4 eV. For light polarised across c, the ε₂ of the transitions between bands is already over 1 at 0.3 eV, the lowest energy that is looked at, so no onset is given. It is over 1 at the plasmon, so no clear window, in which it would stay under 1, opens there.", "At 633 nm, depending on the polarisation, it reflects 31% across c and 35% along c, a contrast of 3 points by the unrounded values.", "Between 0.5 and 5 eV, a small sphere of it in water absorbs with its most prominent peak at 1.56 eV, where its cross-section for each volume is 32 μm² per μm³ and ε is −3.0 + 4.4i for the polarisation that absorbs most. By 5 eV that cross-section has risen further, to 73. The sphere's plasmon needs ε₁ near −3.5 and a small ε₂.", "From 4.26 eV to 5.07 eV, ε₁ is negative for one polarisation and positive for another, and that is the widest of several such stretches. But to count as hyperbolic it has to be larger in size than ε₂ in both, and no such range is 0.05 eV wide. Within that stretch it comes nearest at 4.84 eV, where ε is −1.9 + 3.9i across c and 2.4 + 6.5i along c."]}, "run_times": {"this_property": ["r²SCAN+rVV10 single point with independent-particle optics (4 atoms, 722 k-points, 361-point k-mesh for the optics, 60 bands, k·p interpolation between the k-points): 20 s on 4 vCPUs (AMD EPYC)."]}}